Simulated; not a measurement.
{"formula": "CsBiHg2Br8", "space_group": "P-1", "property": "electric field gradients and quadrupole couplings", "method": {"name": "r²SCAN+rVV10", "program": "dft", "known_error": "These runs use's own PAW data, which differ from the ground state's."}, "notes": ["Spin–orbit coupling is left out, which can move the gradients at and beside Bi and Hg. In our tests it moved some heavy elements' by next to nothing, and Bi's in Bi₂Se₃ by over half.", "We haven't compared a gradient at Hg with measurement, so the known error doesn't cover it."], "caution": "Some of these results are doubtful; see the notes after them.", "values": {"sites": {"Cs": {"Vzz_1e21_V_per_m2": -6.09, "asymmetry": 0.32, "isotope": "133Cs", "quadrupole_coupling_size_MHz": 0.505, "highest_NQR_line_MHz": 0.107}, "Bi": {"Vzz_1e21_V_per_m2": -13.2, "asymmetry": 0.44, "Vzz_axis": "towards a neighbouring Br", "isotope": "209Bi", "quadrupole_coupling_size_MHz": 135, "highest_NQR_line_MHz": 22.1}, "Hg": {"Vzz_1e21_V_per_m2": -31.6, "asymmetry": 0.44, "isotope": "201Hg", "quadrupole_coupling_size_MHz": 296, "highest_NQR_line_MHz": 152}, "Br1": {"Vzz_1e21_V_per_m2": -18.8, "asymmetry": 0.99, "isotope": "79Br", "quadrupole_coupling_size_MHz": 140, "highest_NQR_line_MHz": 80.7}, "Br2": {"Vzz_1e21_V_per_m2": -19.8, "asymmetry": 0.64, "isotope": "79Br", "quadrupole_coupling_size_MHz": 148, "highest_NQR_line_MHz": 78.8}, "Br3": {"Vzz_1e21_V_per_m2": -30.7, "asymmetry": 0.68, "isotope": "79Br", "quadrupole_coupling_size_MHz": 229, "highest_NQR_line_MHz": 123}, "Br4": {"Vzz_1e21_V_per_m2": 36.8, "asymmetry": 0.26, "isotope": "79Br", "quadrupole_coupling_size_MHz": 275, "highest_NQR_line_MHz": 139}}}, "structure": {"cell": {"a": 6.76, "b": 7.068, "c": 9.409, "alpha": 76.7, "beta": 78.28, "gamma": 81.7}, "sites": [["Cs", "1a", 0, 0, 0], ["Bi", "1g", 0, 0.5, 0.5], ["Hg", "2i", 0.4904, 0.5449, 0.2108], ["Br", "2i", 0.0836, 0.5337, 0.7822], ["Br", "2i", 0.1939, 0.8372, 0.342], ["Br", "2i", 0.3877, 0.2766, 0.4455], ["Br", "2i", 0.5387, 0.7673, 0.9534]], "relaxed_in": "r²SCAN+rVV10", "starting_structure": "a calculated one from the Alexandria database"}, "ground_state": {"method": "r²SCAN+rVV10", "program": "dft", "energy_above_hull_meV_per_atom": 49, "magnetic_order": "none"}, "notes_on_the_results": {"notes": ["The gradients are for atoms at rest. Vzz is the tensor's principal value of largest size. A coupling is the size of eQVzz/h, for the isotope's tabulated quadrupole moment Q (Stone, IAEA, INDC(NDS)-0833, 2021, and for Bi arXiv:2503.19488). A site's number counts its element's sites in the structure's order.", "By Löwdin's projections in the DFT code, Bi's p orbital along the axis of Vzz holds 0.70 electrons, and the two across it 0.66 each on average. These counts move charge from anions to cations, so they compare only between sites with like neighbours, and to about 0.03 electron. In our tests an imbalance of under 0.2 electron followed the gradient poorly.", "Where the asymmetry is near 1, Vzz's sign and axis say little.", "The remaining notes are on the crystal's structure and ground state.", "The crystal's relaxation moved far from the starting structure.", "The crystal's strongest bonds, judged by their lengths, formed layers before its relaxation, and now form a three-dimensional network.", "Spin–orbit coupling narrows the gap in r²SCAN+rVV10 little, if at all. In our tests on such compounds of Pb, Bi or Po, that gap was typically 20 to 30% narrower than HSE06's, which may itself be too wide."]}, "run_times": {"this_property": ["r²SCAN+rVV10 single point with electric field gradients (12 atoms, 96 k-points): 66 s on 4 vCPUs (Intel Xeon).", "r²SCAN+rVV10 single point (12 atoms, 96 k-points): 24 s on 16 vCPUs (Intel Xeon).", "Together these used 11 vCPU-minutes."]}}